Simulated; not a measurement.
{"formula": "Co2NiPd6", "space_group": "C2/m", "property": "relaxed structure and formation energy", "method": {"name": "r²SCAN", "program": "dft", "known_error": "On magnetic metals in our tests, it missed measured formation enthalpies by 0.08 eV per atom and volumes by 2% on average. Its competing phases and elements may have used any of our builds. Put on one zero, their energies agreed within 0.13 meV per atom in nine of ten, but about one magnetic run in fifty ended in another state."}, "notes": ["A learned potential took the relaxation's first steps, and DFT finished it. No distortion of lower symmetry was looked for, except any that an order of spins or orbitals brings, so the crystal may be unstable against one.", "The hull is built from a list of measured and predicted phases of these elements, in the same method. Most of those were relaxed by a learned potential and then loosely by DFT, which in a few left the potential's cell as it was.", "In our tests the cohesive energies of 22 transition metals missed by 0.4 eV per atom on average, and a compound carries its elements' errors in proportion.", "The states at the Fermi level are averaged over about 0.1 eV.", "A label such as Pd1 counts that element's sites, in the structure's order.", "The formation energy is relative to ferromagnetic fcc Co (lower in r²SCAN than its usual form), ferromagnetic fcc Ni and fcc Pd (ferromagnetic in r²SCAN, unlike the real metal; the moments lower that metal by about 10 meV per Pd atom).", "r²SCAN puts the magnetic metals Cr, Fe and Co too low in energy beside many of their compounds, so one that has been made can seem unstable, most of all where that element is among its competing phases. In our tests, the formation energies of CoSb, Co₂P, Zr₂Co, HfCo₂, FeGe, FeSi and Cr₃Si lay about 0.1 to 0.2 eV per atom above measured ones, but those of Pt's alloys with Cr or Fe (CrPt₃, FePt, FePt₃ and Fe₃Pt) lay about as far below.", "r²SCAN can give a metal moments that are too large, or that the real one lacks, and can choose the wrong order."], "structure": {"cell": {"a": 13.739, "b": 2.736, "c": 8.015, "beta": 123.79}, "sites": [["Co", "4i", 0.3286, 0, 0.6591], ["Ni", "2a", 0, 0, 0], ["Pd", "4i", 0.0057, 0, 0.3258], ["Pd", "4i", 0.331, 0, 0.3382], ["Pd", "4i", 0.338, 0, 0.9921]], "relaxed_in": "r²SCAN", "before_relaxation": {"source": "a calculated one from the Alexandria database", "space_group": "C2/m", "cell": {"a": 13.856, "b": 2.753, "c": 8.065, "beta": 123.86}, "sites": [["Co", "4i", 0.3264, 0, 0.6544], ["Ni", "2a", 0, 0, 0], ["Pd", "4i", 0.0069, 0, 0.3282], ["Pd", "4i", 0.3299, 0, 0.3359], ["Pd", "4i", 0.3386, 0, 0.9939]]}}, "values": {"formation_energy_eV_per_atom": 0.006, "energy_above_hull_meV_per_atom": 33, "cohesive_energy_eV_per_atom": 4.3, "band_gap_eV": 0.0, "states_at_fermi_level_per_eV_per_atom": 0.72, "unenhanced_sommerfeld_coefficient_mJ_per_K2_per_mol_of_atoms": 1.69, "density_g_per_cm3": 10.81, "volume_Å3_per_atom": 13.91, "magnetic_order": "ferromagnetic", "kind_of_order_is_decided_in_this_method": true, "net_moment_μB_per_formula_unit": 7.07, "dimensions_of_bonding": 3, "is_polar": false, "nearest_neighbours_Å": {"Ni–Pd": 2.57, "Co–Pd": 2.59}, "neighbours": {"Co": "6 Pd (3 at 2.59 and 3 at 2.60 Å), 4 Co (2 at 2.63 and 2 at 2.74 Å) and 2 Ni at 2.78 Å [cuboctahedron]", "Ni": "6 Pd (2 at 2.57 and 4 at 2.58 Å), 2 Ni at 2.74 Å and 4 Co at 2.78 Å [cuboctahedron]", "Pd1": "1 Ni at 2.57 Å, 2 Co at 2.60 Å and 9 Pd at 2.73 to 2.88 Å [cuboctahedron]", "Pd2": "3 Co at 2.59 Å and 9 Pd at 2.73 to 2.83 Å [cuboctahedron]", "Pd3": "2 Ni at 2.58 Å, 1 Co at 2.60 Å and 9 Pd at 2.73 to 2.84 Å [cuboctahedron]"}, "lowest_mixture_of_other_formulas": [{"formula": "CoPd2", "space_group": "I4/mmm", "share_of_atoms": 0.6, "formation_energy_eV_per_atom": -0.025, "structure_is_from": "Alexandria"}, {"formula": "NiPd3", "space_group": "P4/mmm", "share_of_atoms": 0.356, "formation_energy_eV_per_atom": -0.023, "structure_is_by_analogy": true}, {"formula": "CoNi", "space_group": "Pmma", "share_of_atoms": 0.044, "formation_energy_eV_per_atom": -0.024, "structure_is_from": "our own calculations"}], "energy_above_that_mixture_meV_per_atom": 30}, "notes_on_the_results": {"notes": ["The crystal lies 33 meV per atom above another structure of this formula, one built by analogy with a form of Fe₂NiPd₆, in space group Fmmm. That structure has a formation energy of −0.027 eV per atom and 13.8 Å³ per atom, and is listed with 9 atoms in its primitive cell. On its own mesh of k-points, that structure's gap is zero in r²SCAN."]}, "run_times": {"relaxation_and_ground_state": ["The learned potential PET-OMat, first guess at the structure, which DFT may not use (9 atoms): 11 s on 4 vCPUs (Intel Xeon).", "r²SCAN single point, 2 runs (9 atoms): 23 s (375 k-points, light settings) and 30 s (81 k-points, spin-polarised) on 4 vCPUs (Intel Xeon).", "r²SCAN single point, 16 runs (spin-polarised): from 16 s (9 atoms, 375 k-points, light settings) to 2.7 min (36 atoms, 96 k-points, light settings) on 16 vCPUs (Intel Xeon), summing to 13 min.", "r²SCAN relaxation, 4 runs (spin-polarised): from 41 s (9 atoms, 375 k-points, 5 steps) to 85 s (18 atoms, 168 k-points, 6 steps) on 16 vCPUs (Intel Xeon), summing to 4.6 min.", "r²SCAN single point, 6 runs (spin-polarised): from 51 s to 6.2 min (both of those: 18 atoms, 192 k-points, light settings) on 16 vCPUs (Intel Xeon), summing to 16 min.", "r²SCAN relaxation (18 atoms, 324 k-points, spin-polarised, 6 steps): 18 min on 16 vCPUs (Intel Xeon).", "r²SCAN single point with band energies (9 atoms, 648 k-points, bands at 414 k-points, spin-polarised): 92 s on 16 vCPUs (Intel Xeon).", "Together these used 14 vCPU-hours."]}}